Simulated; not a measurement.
{"formula": "HfCrP", "space_group": "Pnma", "property": "dilute substitutional solute", "of": {"solute": "Mn"}, "method": {"name": "r²SCAN supercell, relaxed in a fixed cell and corrected for its strain", "program": "dft", "known_error": "In pure non-magnetic metals, plain r²SCAN missed 22 measured heats of solution by 0.13 eV on average and up to 0.5, 32 changes of volume by 0.6 Å³ and up to 3.8, with transition metals' the worst, and 18 bindings with a vacancy by 0.07 eV and up to 0.2, and all three heats at saturation were 0.3 to 0.7 eV too high; no compound was checked; no magnet was checked in this functional."}, "notes": ["One atom of Mn took the place of one of Cr or Hf or P in an antiferromagnetic supercell of 48 atoms that repeats every 9.7 Å, and the atoms were relaxed in the fixed cell. Each of three unlike sites was calculated.", "The values leave out spin–orbit coupling.", "The remaining notes are on the crystal's structure and ground state.", "r²SCAN puts the magnetic metals Cr, Fe and Co too low in energy beside many of their compounds, so one that has been made can seem unstable, most of all where that element is among its competing phases.", "r²SCAN can give a metal moments that are too large, or that the real one lacks, and can choose the wrong order."], "structure": {"cell": {"a": 6.36, "b": 3.693, "c": 7.58}, "sites": [["Hf", "4c", 0.0289, 0.25, 0.173], ["Cr", "4c", 0.1379, 0.25, 0.5568], ["P", "4c", 0.2665, 0.25, 0.865]], "relaxed_in": "r²SCAN", "starting_structure": "a calculated one from the Materials Cloud three-dimensional crystals database, as copied in the data set Massive Atomic Diversity"}, "values": {"replaces": "Cr", "heat_of_solution_from_its_element_eV": -0.06, "chemical_potential_of_the_replaced_atom_for_that_heat_from_its_element_eV": 0.0, "heat_of_solution_at_saturation_eV": 0.2, "change_of_volume_Å3_per_solute_atom": -0.7, "solute_moment_μB": 2.9}, "ground_state": {"method": "r²SCAN", "program": "dft", "energy_above_hull_meV_per_atom": 11, "magnetic_order": "antiferromagnetic"}, "notes_on_the_results": {"notes": ["Its heat of solution on Cr is −0.06 eV, counted from antiferromagnetic δ-Mn (space group Im-3m, lower in r²SCAN than its usual form), so dissolving it gives off heat. That is for the growth of the host that favours the solute most, with a chemical potential, counted from the element at 0 K, of 0.00 eV for Cr, in equilibrium with elemental Cr. The heat would be 0.15 eV on Hf and 1.25 eV on P, in the growth that favours each. So those differences needn't be site preferences. The Mn prefers the site of Cr to that of Hf by 0.21 eV where the host is grown poorest in Cr or Hf, and the site of Cr to that of P by 1.31 eV where it is poorest in P. At saturation the heat on Cr is 0.20 eV, with chemical potentials, counted from the elements at 0 K, of −0.26 eV for Mn and 0.00 eV for Cr, in equilibrium with elemental Cr, solid HfP from the Materials Project and solid HfMnP from the Materials Project. The higher the heat at saturation, the less dissolves.", "With the Mn on Cr, relaxing moves the nearest atoms: 4 P by under 0.01 Å on average; 2 Cr by 0.01 Å outwards. The Mn ends 0.03 Å off the site, and as nearest neighbours has 4 P at 2.42 to 2.48 Å and 2 Cr at 2.72 Å. By the cell's stress and the host's bulk modulus, each atom of Mn would shrink the crystal by 0.7 Å³, or 5% of a mean atom's volume. The Mn has a moment of 2.92 μB. A real solute's may fluctuate or be screened, which this calculation can't show, and its size and heat depend on it. The cell has a net moment of 0.22 μB, along the solute's.", "On Hf the Mn would change the volume by −3.2 Å³, has a moment of 3.73 μB, and has 5 P at 2.60 to 2.76 Å and 6 Cr at 2.93 to 3.02 Å. On P it would change the volume by +5.9 Å³, has a moment of 2.87 μB, and has 4 Cr at 2.39 to 2.54 Å and 5 Hf at 2.68 to 2.82 Å.", "No site between the atoms was calculated. Each cell was relaxed again after the Mn had been pushed 0.3 Å off its place, so that no symmetry could hold it. That gained no more than 0.02 eV. A lower form may still have been missed. Zero-point motion and the entropy of vibrations are left out."]}, "run_times": {"this_property": ["Choice of a supercell: 2 s on 16 vCPUs (AMD EPYC).", "r²SCAN single point, 12 runs (spin-polarised): from 37 s (12 atoms, 864 k-points) to 7.4 min (48 atoms, 6×6×6 k-mesh) on 16 vCPUs, summing to 29 min.", "r²SCAN relaxation in a fixed cell, 9 runs (48 atoms, 3×3×3 k-mesh, spin-polarised): from 64 s (3 steps) to 3.4 min (6 steps) on 16 vCPUs (AMD EPYC), summing to 18 min.", "Together these used 13 vCPU-hours.", "Its runs, timed or not, include those on the perfect crystal, but not any shared ones behind its elements' energies and its competing phases."]}}